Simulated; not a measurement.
{"formula": "Nb2VFe", "space_group": "P4/mmm", "property": "altermagnetism and spin splitting", "method": {"name": "r²SCAN", "program": "dft", "known_error": "Its classing of a given order agreed with a second analysis for all 137 antiferromagnets in our tests, so it is as sure as the calculated order and structure."}, "notes": ["The remaining notes are on the crystal's structure and ground state.", "r²SCAN puts the magnetic metals Cr, Fe and Co too low in energy beside many of their compounds, so one that has been made can seem unstable, most of all where that element is among its competing phases.", "r²SCAN can give a metal moments that are too large, or that the real one lacks, and can choose the wrong order."], "values": {"is_altermagnet": false, "largest_spin_moment_within_a_sphere_μB": 1.63}, "structure": {"cell": {"a": 4.377, "c": 3.122}, "sites": [["Nb", "2e", 0, 0.5, 0.5], ["V", "1a", 0, 0, 0], ["Fe", "1c", 0.5, 0.5, 0]], "relaxed_in": "r²SCAN", "starting_structure": "a calculated one from the Alexandria database"}, "ground_state": {"method": "r²SCAN", "program": "dft", "energy_above_hull_meV_per_atom": 104, "magnetic_order": "antiferromagnetic"}, "notes_on_the_results": {"notes": ["In the calculated order, spins are parallel out to 3.12 Å, and opposed in all of the Fe–Fe pairs at 4.38 Å and in all at 5.38 Å. The real crystal's pattern can be another.", "It isn't an altermagnet, since a translation takes one spin's atoms to the other's, which makes the two spins' bands the same at every k-point. None of the orders that were searched is one."]}}